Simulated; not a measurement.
{"film": "amorphous In–Sn–Zn oxide (In:Sn:Zn = 4:1:1)", "defect": "an oxygen vacancy", "series": "Oxygen vacancies in amorphous In–Sn–Zn oxide (In:Sn:Zn = 4:1:1), from site to site", "method": "Plane-wave PAW DFT in our DFT code, at the one k-point (¼, ¼, ¼) and at the film's own fixed lattice. r²SCAN found the structures, with the middle of a smooth cutoff at 330 eV in the searches and then at 540 eV. HSE06, DD-PBE0 and HISS are single points at those structures, at 510 eV. DD-PBE0 has 1/ε∞ = 0.248 of exact exchange, by the film's calculated ε∞, and HISS is a double range-separated hybrid. An even number of electrons was relaxed without spin, and then tested for a lower magnetic state in r²SCAN, but in the hybrids only at saddles with a narrow gap. \"HSE06, relaxed\" is no single point, but has each structure converged again in HSE06. At each charge DFT relaxed starting structures about the site, and for a full shell that stayed there a learned potential proposed more. The lowest form at the site was taken, which needn't be the lowest in the cell. Where hops were searched, it then settled, step by step, into any lower minimum that it reaches with its electrons kept, either over less than 0.2 eV or, if that minimum is no hop away, by a way no higher than its lowest hop. Values are for the settled form unless they say otherwise. A vacancy lies at that O site of the perfect film which is left over when all O are matched to those by the least movement, so it can move while trapped electrons stay on some of the same metals. An ionised one often settles at another site, and its main level then includes that move. Annealing, which wasn't done, would let an ionised one find lower sites and the glass close up further about it, and so raise its levels. Where no other start held two electrons, some moved metals or an O by 1 to 3 Å to make room for them, and how fast such a form arises is unknown. A formation energy has the Fermi level at the conduction edge, counts O from ½O₂ and H from ½H₂ at rest, and has Kumagai and Oba's correction for a charge's images. A level (q/q′) is the Fermi level at which those charges tie. Levels are counted from the same method's conduction edge in the perfect cell, with its atoms at rest, so a negative one is in the gap and a positive one in the band. That edge is at Γ, from a 2×2×2 mesh. Electrons that spread over more than a quarter of the atoms are the band's, and give no value. Atoms' shares and charges, lengths and harmonic wavenumbers are r²SCAN's. A free energy adds the ideal gas and three modes for each atom that comes or goes, and no other change in the film's vibrations or edges. To see whether the glass itself had relaxed, each full shell's form was undone, with any missing O put back in the best of up to 25 holes. A form one hop away wasn't, and may include such a gain. It's the end of one of the lowest few hops, and others may end lower. A metal counts as bonded to O and to H within 2.65 and 2.45 Å for In, 2.6 and 2.35 Å for Sn and 2.5 and 2.25 Å for Zn. A bond to O is broken or made if it passes that by 0.15 Å on both sides. Coordinates are in Å from the O, the vacant site, the H or the middle of two H.", "film's_making": "The film is modelled by 6 cubic and periodic cells of 150 atoms, with no surface and no hydrogen of their own. They're fully oxidised (In at +3, Sn at +4, Zn at +2), so no cation dopes them, and they have no carriers. A learned potential cooled each from a melt, at 30 K/ps from 1,900 to 700 K, at no pressure. Its cations began mixed at random, and cells so small can't show whether they would separate. r²SCAN relaxed the cells to zero pressure, though a cube keeps a shear stress, mostly of 1 to 2 GPa, and aged them: it put a vacancy (neutral, and +2) or a proton at each O, or a hydride beside each metal atom, relaxed, undid that and relaxed again, and kept forms that were over 0.04 eV lower with no O–O or metal–metal bond. A wider search can still find lower ones. A sputtered or ALD film isn't made so, and its structure may differ.", "known_errors": "A random sample of defects was repeated, across some tens of amorphous oxides of In or Sn with various other cations. At the same structures, 34 r²SCAN levels differed in VASP by 0.03 eV, and 70 formation energies by 0.05 (root mean squares; 2 and 4% of the gap). From each method's conduction edge, 136 levels lay on average 0.53 eV higher in r²SCAN than in the RPA with G₀W₀'s edge, and 0.38 higher in HSE06 (20 and 14% of G₀W₀'s gap). DD-PBE0's and HISS's differed from the RPA's by 2 and 4% of it (root mean squares), though their gaps are 19 and 23% wider. None of those was a one-electron level, or that of a hydroxyl's own search. The following tests are of the same methods in amorphous In–Ga–Zn oxides, and not in this film. At 34 sites r²SCAN's search was repeated with twice the effort and another seed. Of their 60 forms, 49 kept their energy within 0.05 eV. Seven came out lower, by up to 0.4 eV (about 30% of r²SCAN's gap), and four higher, by up to 0.75. Forms in five compositions were relaxed again in cells eight times as large, in r²SCAN at the lower cutoff and with no new search. Some bare vacancies then gave their electrons to the band, and fell by 0.4 to 1.5 eV (30% of r²SCAN's gap or more), so the small cell can hold forms that a film wouldn't. They were all three neutral ones whose filled level lay within 0.3 eV of the conduction edge, three of 13 from there to 0.7, and seven of nine at +1 within 0.6, but none of 13 deeper forms. With electrons kept at the defect, 39 levels moved by 0.05 eV (root mean square; 4% of that gap), and 81 formation energies by 0.06, but 20 others, in which more than five atoms move over 0.5 Å, by 0.18 (15%). Where the ionised vacancy barely stays at its site, how far it settles depends on the search. ", "lab_check": "Nothing that this method gives for defects in this film has been checked against measurements. Against six measured amorphous oxides with Sn or Mg, HSE06's gaps were on average 31% too narrow, and HISS's and DD-PBE0's 12 and 15% off (root mean squares). What follows is of the same method in oxides of In, Ga and Zn alone. We found no measured thermodynamic level or formation energy of this defect in an amorphous film, so those and their trends with composition are unchecked. In crystalline ZnO, each method makes the vacancy deep, with no stable +1 charge, as is observed. Its filled level's depth there was 32% (1.0 eV) less than its absorption peak's energy in HSE06, which misses our bar of 0.8 eV, and 9 to 11% less in DD-PBE0 and HISS. With no bar set, 53 neutral vacancies' filled levels in amorphous InGaZnO₄ were compared with the mean optical depths of states in two sorts of transistor, which were put down to vacancies only by comparison with DFT. On average HSE06's were 17 and 31% too shallow, DD-PBE0's 36 and 13% too deep, and HISS's within 15%. HSE06's gap of amorphous InGaZnO₄ is 21% under measured ones, and DD-PBE0's and HISS's are 8 to 9% over.", "cell": {"atoms": "In40 Sn10 Zn10 O90", "side_Å": 12.62, "film's_density_g/cm³": 6.72}, "site": "cell 5, site 98 (In2Sn2), an O that was chosen at random, apart from its cell's others", "that_O_in_the_perfect_film": {"its_metals_(and_how_many_O_each_has)": "Sn at 2.02 Å (6 O), Sn at 2.10 Å (6 O), In at 2.29 Å (6 O), In at 2.32 Å (6 O)", "Bader_charge_e": -1.34, "electron's_potential_energy_over_the_mean_at_O_eV": -0.29, "atoms_within_3.5_Å_xyz": "O 0.00 0.00 0.00; Sn -1.82 -0.79 -0.40; Sn 1.93 -0.83 0.06; In 0.31 1.69 1.51; In 0.40 1.19 -1.95; O -0.23 2.61 -0.37; O 2.04 0.53 1.63; O -1.96 0.89 -1.68; O 2.31 0.55 -1.39; O -1.69 -1.80 1.38; O -1.06 -2.33 -1.49; O 1.37 -2.39 1.35; O -0.56 0.37 3.06; O 1.62 -2.33 -1.36; O -3.10 0.50 0.77; In -0.08 -1.70 2.76; In -2.44 2.32 -0.17; O 0.22 -0.24 -3.38"}, "cell's_gap_eV": {"r²SCAN": 1.11, "HSE06": 2.09, "DD-PBE0": 2.77, "HISS": 3.01, "HSE06, relaxed": 2.17}, "calculated_static_permittivity_in_the_correction": 15.4, "charges": [{"charge": "+2", "starting_structures": "29, of which 11 went to another place or bonding", "has_settled_at_another_O_site": {"its_metals_(and_how_many_O_each_has)": "Zn at 1.93 Å (4 O), Sn at 2.08 Å (6 O), In at 2.09 Å (6 O)", "Bader_charge_e": -1.29, "electron's_potential_energy_over_the_mean_at_O_eV": 0.55}, "from_the_chosen_site_Å": 2.67, "film's_change": {"furthest_move": "O by 2.37 Å", "move_over_0.5_Å": "3 O and 1 Zn", "bonds_broken": "2 In–O and 2 Zn–O", "bonds_made": "3 In–O, 2 Sn–O and 2 Zn–O"}, "atoms_within_3.5_Å_xyz": "O -1.79 -0.45 -1.48; In -2.03 1.31 -0.16; Sn -0.13 -1.60 -1.88; O 1.77 -1.48 -1.46; O -2.34 -0.08 1.44; O -0.77 2.66 0.80; Zn 1.45 -0.73 2.40; O -0.67 -2.87 -0.36; O -0.23 -2.02 2.28; O 0.22 -0.10 -3.18; In -2.05 -2.22 1.18; O 1.33 1.14 2.80; O 2.51 -1.88 1.33", "formation_energy_eV": {"r²SCAN": 1.85, "HSE06": 1.93, "DD-PBE0": 2.54, "HISS": 2.92, "HSE06, relaxed": 1.99}, "of_which_the_images'_correction_in_r²SCAN_eV": 0.37, "a_lower_form_one_hop_away": {"hop": "the vacancy moves", "barrier_in_r²SCAN_eV": 0.63, "formation_energy_eV": {"r²SCAN": 1.54, "HSE06": 1.65, "DD-PBE0": 2.26, "HISS": 2.73, "HSE06, relaxed": 1.71}}, "formation_energy_at_the_chosen_site,_before_it_settles_eV": {"r²SCAN": 3.49, "HSE06": 3.62, "DD-PBE0": 4.23, "HISS": 4.83, "HSE06, relaxed": 3.67}}, {"charge": "+1", "starting_structures": "3", "trapped_electrons": {"of_the_highest_filled_level": "Sn with 5 O has 16% (and gains 0.42 e), Sn with 5 O has 6% (and gains 0.21 e)", "closest_of_those_metals": "Sn–Sn at 3.81 Å, against 3.78 in the perfect film"}, "film's_change": {"furthest_move": "O by 0.27 Å"}, "trapped_electrons'_Kohn–Sham_level_eV": {"r²SCAN": -0.14, "HSE06": -0.5, "DD-PBE0": -1.11, "HISS": -0.96, "HSE06, relaxed": -0.61}, "formation_energy_eV": {"r²SCAN": 3.67, "HSE06": 3.67, "DD-PBE0": 4.0, "HISS": 4.59, "HSE06, relaxed": 3.7}, "of_which_the_images'_correction_in_r²SCAN_eV": 0.12}, {"charge": "0", "starting_structures": "35", "trapped_electrons": {"of_the_highest_filled_level": "Sn with 5 O has 20% (and gains 0.83 e), Sn with 5 O has 6% (and gains 0.27 e)", "closest_of_those_metals": "Sn–Sn at 3.49 Å, against 3.78 in the perfect film"}, "film's_change": {"furthest_move": "Sn by 0.27 Å"}, "atoms_within_3.5_Å_xyz": "Sn -1.56 -0.70 -0.36; Sn 1.90 -0.88 0.01; In 0.30 1.78 1.59; In 0.39 1.24 -2.06; O 1.89 0.46 1.59; O -0.14 2.52 -0.35; O 2.24 0.55 -1.38; O -1.89 1.01 -1.73; O -1.62 -1.80 1.40; O -0.96 -2.33 -1.54; O 1.37 -2.41 1.34; O -0.58 0.40 3.06; O 1.67 -2.38 -1.38; O -3.07 0.56 0.82; In -0.05 -1.68 2.80; In -2.40 2.33 -0.14; O 0.24 -0.24 -3.42", "trapped_electrons'_Kohn–Sham_level_eV": {"r²SCAN": -0.16, "HSE06": -0.59, "DD-PBE0": -1.21, "HISS": -1.03, "HSE06, relaxed": -0.78}, "formation_energy_eV": {"r²SCAN": 3.82, "HSE06": 3.6, "DD-PBE0": 3.63, "HISS": 4.17, "HSE06, relaxed": 3.59}}], "level_(+2/0)_from_the_conduction_edge_eV": {"r²SCAN": 0.98, "HSE06": 0.84, "DD-PBE0": 0.55, "HISS": 0.62, "HSE06, relaxed": 0.8}, "that_level_with_the_lower_forms_one_hop_away_eV": {"r²SCAN": 1.14, "HSE06": 0.98, "DD-PBE0": 0.69, "HISS": 0.72, "HSE06, relaxed": 0.94}, "stable_charge_at_the_conduction_edge,_before_any_hop": {"r²SCAN": "+2", "HSE06": "+2", "DD-PBE0": "+2", "HISS": "+2", "HSE06, relaxed": "+2"}, "those_methods_agree_on_it": true, "levels_with_every_charge_at_the_chosen_site_eV": {"(+2/0)": {"r²SCAN": 0.16, "HSE06": -0.01, "DD-PBE0": -0.3, "HISS": -0.33, "HSE06, relaxed": -0.04}, "(+2/+1)": {"r²SCAN": 0.18, "HSE06": 0.05, "DD-PBE0": -0.24, "HISS": -0.24, "HSE06, relaxed": 0.04}, "(+1/0)": {"r²SCAN": 0.15, "HSE06": -0.07, "DD-PBE0": -0.37, "HISS": -0.42, "HSE06, relaxed": -0.12}}, "correlation_energy_U_there,_the_second_electron's_level_less_the_first's_eV": {"r²SCAN": -0.04, "HSE06": -0.12, "DD-PBE0": -0.13, "HISS": -0.18, "HSE06, relaxed": -0.15}, "notes": ["At charge +2, the film doesn't go back once the defect is undone, but in r²SCAN stays 0.05 eV over where it began.", "At charge +1, in r²SCAN and HSE06, the highest filled level lies over the conduction edge or within 0.6 eV of it, so in a larger cell the band may take its electrons.", "At charge 0, in r²SCAN, the highest filled level lies over the conduction edge or within 0.3 eV of it, so in a larger cell the band may take its electrons."], "note_on_the_runs": "A run of rough relaxations has up to four, with the time of all and the steps of the longest.", "run_times": ["rough r²SCAN relaxations of a search, in our DFT code, 30 runs (149 to 150 atoms): 57 to 2,458 s each on 4 vCPUs (AMD EPYC, AMD EPYC 9755, Intel Xeon).", "relaxations with a learned potential, and not DFT, 2 runs (149 atoms): 6 to 11 s each on one shared H100.", "r²SCAN relaxation and single point, in our DFT code, 6 runs (149 to 150 atoms): 112 to 773 s each on 8 vCPUs (AMD EPYC, Intel Xeon).", "single points in HSE06, DD-PBE0, HISS, with the search for lower states, in our DFT code, 5 runs (149 to 150 atoms): 35 to 122 s each on one H100.", "HSE06 relaxation and single point, in our DFT code, 5 runs (149 to 150 atoms): 20 to 51 s each on one H100.", "the molecule O₂ in each method, in our DFT code (2 atoms): 44 s on one H200.", "r²SCAN force constants by finite differences, in our DFT code (150 atoms): 212 s on 8 vCPUs (Intel Xeon).", "single points in r²SCAN, HSE06, DD-PBE0, HISS, with the search for lower states, in our DFT code (150 atoms): 2,182 s on 32 vCPUs (AMD EPYC).", "single points in HSE06, with the search for lower states, in our DFT code (150 atoms): 34 s on one H100."]}